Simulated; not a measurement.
{"formula": "Ni2AuTe3", "space_group": "P-3m1", "property": "Bader charges", "method": {"name": "r²SCAN, with Bader's analysis of the density", "program": "our DFT code", "known_error": "In our tests on over 100 crystals, our DFT code's and VASP's mean charges of an element differed by 0.01 e in the median, and by about 0.3 e at most, in perchlorates, where our DFT code's match a calculation with all the electrons."}, "notes": ["A Bader charge is not an oxidation state: in a salt it's usually smaller, and in an alloy it also counts how the atoms share the space.", "Our own script averages the atoms' charges, and gives any maximum of the density on a bond between two like atoms of a non-metal or metalloid to those atoms.", "Electrons between the atoms, as in an electride, count as an atom's unless the density has a maximum there.", "The values leave out spin–orbit coupling."], "structure": {"cell": {"a": 7.603, "c": 5.146}, "sites": [["Ni", "1a", 0, 0, 0], ["Ni", "3e", 0.5, 0, 0], ["Au", "2d", "1/3", "2/3", 0.3114], ["Te", "6i", 0.1747, 0.8253, 0.7592]], "relaxed_in": "r²SCAN", "starting_structure": "a calculated one from the Alexandria database"}, "values": {"mean_charges_e": {"Ni": 0.1, "Au": -0.23, "Te": 0.01}, "mean_basin_volumes_Å3": {"Ni": 12.6, "Au": 24.1, "Te": 26.5}}, "ground_state": {"method": "r²SCAN", "program": "our DFT code", "energy_above_hull_meV_per_atom": 79, "magnetic_order": "none"}, "run_times": {"this_property": ["Our DFT code, r²SCAN single point with Bader charges (12 atoms, 480 k-points): 21 s on 16 vCPUs (Intel Xeon)."]}}